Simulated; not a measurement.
{"formula": "CaTa4O11", "space_group": "P6_322", "property": "Seebeck coefficient against doping and temperature", "of": {"carriers": "electrons"}, "method": {"name": "Boltzmann equation at a constant relaxation time, on HSE06's bands with spin–orbit coupling, as our own script fitted them to its levels and r²SCAN's", "program": "The DFT code and BoltzTraP2 26.3.1", "known_error": "In our only tests with gaps over 1 eV in r²SCAN, on three oxides and TiCoSb, whose gaps reach 2.2 eV, it fell short of all 14 measured coefficients, typically by a third. Our checks add no k-points between the lines that a note describes, so a value can occasionally be off by several times what they show, above all where many bands cross near an edge, as in a supercell."}, "notes": ["Each mass is that of one parabolic band with as many electrons and the same conductivity or Seebeck coefficient.", "The values without an axis are for grains of all orientations side by side.", "While one sign of carrier conducts, the coefficient depends on how the relaxation time changes with energy, and not on its length. The second set of values has scattering in proportion to the density of states, which in doped crystals missed measurements by more, nearly always falling short, and sometimes had the wrong sign.", "Doping only moves the Fermi level in the static crystal's bands, which is crude at 10²¹ per cm³. Phonon drag and polarons are left out, and whether the crystal can be so doped or so heated isn't calculated.", "The remaining notes are on the crystal's structure and ground state.", "In a wide-gap oxide of Ti, V, Nb, Ta, Mo or W, the gap in r²SCAN is typically 0 to 15% below the measured edge of absorption, by our tests.", "With spin–orbit coupling a gap in r²SCAN is usually too narrow, so it needn't be nearer the real one than the gap without."], "caution": "Some of these results are doubtful; see the notes after them.", "structure": {"cell": {"a": 6.222, "c": 12.287}, "sites": [["Ca", "2c", "1/3", "2/3", 0.25], ["Ta", "2d", "1/3", "2/3", 0.75], ["Ta", "6g", 0.6414, 0, 0], ["O", "4f", "1/3", "2/3", 0.034], ["O", "6g", 0.2457, 0, 0], ["O", "12i", 0.0545, 0.4343, 0.6557]], "relaxed_in": "r²SCAN", "starting_structure": "a measured one from the Crystallography Open Database"}, "values": {"net_doping_per_cm3": [1e+18, 1e+19, 1e+20, 1e+21], "seebeck_coefficient_microvolt_per_K": {"300 K": [-649, -451, -260, -96], "600 K": [-737, -539, -342, -153], "900 K": [-784, -586, -388, -196]}, "seebeck_coefficient_with_scattering_by_density_of_states_microvolt_per_K": {"300 K": [-577, -379, -190, -43], "600 K": [-682, -484, -288, -115], "900 K": [-748, -550, -354, -173]}, "seebeck_coefficient_by_axis_microvolt_per_K": {"a": {"300 K": [-630, -432, -237, -65], "600 K": [-709, -511, -314, -126], "900 K": [-756, -558, -360, -168]}, "c": {"300 K": [-660, -462, -273, -108], "600 K": [-749, -551, -353, -163], "900 K": [-794, -596, -398, -205]}}, "conductivity_over_relaxation_time_1e18_per_ohm_m_s": {"300 K": [0.012, 0.12, 1.1, 9.0], "600 K": [0.0081, 0.081, 0.79, 6.7], "900 K": [0.0063, 0.063, 0.62, 5.6]}, "conductivity_over_relaxation_time_by_axis_1e18_per_ohm_m_s": {"a": {"300 K": [0.0066, 0.065, 0.62, 3.8], "600 K": [0.0036, 0.036, 0.35, 2.6], "900 K": [0.0025, 0.025, 0.24, 2.0]}, "c": {"300 K": [0.023, 0.23, 2.2, 19], "600 K": [0.017, 0.17, 1.7, 15], "900 K": [0.014, 0.14, 1.4, 13]}}, "fermi_level_above_the_conduction_band_bottom_eV": {"300 K": [-0.13, -0.07, -0.01, 0.08], "600 K": [-0.33, -0.21, -0.09, 0.05], "900 K": [-0.55, -0.37, -0.19, 0.01]}, "conductivity_mass_in_electron_masses": {"300 K": [2.4, 2.4, 2.5, 3.1], "600 K": [3.5, 3.5, 3.6, 4.2], "900 K": [4.5, 4.5, 4.5, 5.1]}, "seebeck_mass_in_electron_masses": {"300 K": [3.3, 3.3, 3.4, 3.4], "600 K": [3.3, 3.3, 3.3, 3.1], "900 K": [3.2, 3.2, 3.2, 3.1]}, "highest_power_factor_over_relaxation_time_1e10_W_per_m_K2_s": {"300 K": 10, "600 K": 16, "900 K": 21}, "doping_at_that_power_factor_per_cm3": {"300 K": 4e+20, "600 K": 7e+20, "900 K": 1e+21}, "seebeck_coefficient_at_that_power_factor_microvolt_per_K": {"300 K": -156, "600 K": -183, "900 K": -196}, "gap_of_these_bands_eV": 4.93}, "ground_state": {"method": "r²SCAN", "program": "dft", "energy_above_hull_meV_per_atom": 0, "magnetic_order": "none"}, "notes_on_the_results": {"notes": ["The bands are r²SCAN's, corrected by a fit to HSE06's own levels at 36 k-points. Near the edges the fit misses a point that is left out of it by about 3 meV, on average.", "The bands have a gap of 4.93 eV, against a gap of 3.88 eV in r²SCAN with spin–orbit coupling.", "The sums count the calculated bands' states within 1.2 eV of the band edges, with BoltzTraP2's limit on the Fermi function's argument (fd._FD_XMAX) set to 60. For the second set, our script finds the mean squared velocity at each energy in bins of 0.005 meV, on up to eight randomly shifted k-meshes.", "BoltzTraP2 interpolated the bands from 259 k-points that symmetry leaves distinct, and misses further points near the edges by about 2 meV. The crystal's lattice planes lie up to 12.3 Å apart, so each k-point near a band edge was put on a line of 12 across the zone, at right angles to those planes. As a check, the sums were repeated with lines of half as many, and with a Fourier series that is smoother from one line to the next, each time with other random shifts. That changes the given tables of Seebeck coefficients and conductivities by 2% or less, with a coefficient's size taken as at least 86 μV/K and at most 500.", "The highest power factor is sought among the dopings of 10¹⁷ to 10²¹ per cm³ that give the coefficient the carriers' own sign, and leave the Fermi level within 0.5 eV of the gap. At 900 K it is still rising at one of those limits."]}, "run_times": {"this_property": ["r²SCAN+SOC single point with band energies, 9 runs (32 atoms, 32 k-points): from 29 s (bands at 6 k-points) to 5.5 min (bands at 55 k-points) on 16 vCPUs, summing to 20 min.", "Gaussian-process model of a hybrid's correction to the bands, 3 runs: 1 to 2 s each on 4 vCPUs, summing to 5 s.", "HSE06+SOC single point with band energies, 5 runs (32 atoms, 18 k-points, bands at 6 k-points, light settings): 7.6 to 10 min each on 16 vCPUs (AMD EPYC), summing to 43 min.", "BoltzTraP2, band interpolation and Boltzmann transport, 3 runs (32 atoms, 54 bands): from 55 s (229 irreducible k-points) to 68 s (259 irreducible k-points) on 4 vCPUs (AMD EPYC), summing to 3.1 min.", "Together these used 17 vCPU-hours."]}}